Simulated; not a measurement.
{"formula": "MnReO4", "space_group": "P2/c", "property": "electric field gradients and quadrupole couplings", "method": {"name": "r²SCAN+U (U = 1.7 eV on Mn)", "program": "dft", "known_error": "In our tests on 74 crystals, none a known magnet or with a U, 83 quadrupole couplings lay typically 10% from the measured ones, but small ones can be far off, and in four salts with nearly degenerate d orbitals Fe's Mössbauer splittings were mostly 1.6 to 3 times too large."}, "notes": ["The gradients are for atoms at rest. Vzz is the tensor's principal value of largest size. A coupling is the size of eQVzz/h, for the isotope's tabulated quadrupole moment Q (Stone, IAEA, INDC(NDS)-0833, 2021). A site's number counts its element's sites in the structure's order. The gradients are calculated with harder PAW data than usual, which can change the gradients at elements other than Re by about a tenth.", "Spin–orbit coupling is left out, which can move the gradients at and beside Re. In our tests it moved some heavy elements' by next to nothing, and Bi's in Bi₂Se₃ by over half.", "The remaining notes are on the crystal's structure and ground state.", "The measured crystal that matches it was made under high pressure, and may be only metastable at normal pressure.", "The magnetic orders were compared without spin–orbit coupling, which is strong on Re, and can change which is lowest.", "r²SCAN+U can choose the wrong magnetic order, or give one to a crystal that really has none."], "caution": "Some of these results are doubtful; see the notes after them.", "values": {"sites": {"Mn": {"Vzz_1e21_V_per_m2": -2.09, "asymmetry": 0.93, "isotope": "55Mn", "quadrupole_coupling_size_MHz": 16.7, "highest_NQR_line_MHz": 4.47}, "Re": {"Vzz_1e21_V_per_m2": -7.74, "asymmetry": 0.73, "Vzz_axis": "at 49° to its shortest bond (to O)", "isotope": "187Re", "quadrupole_coupling_size_MHz": 363, "highest_NQR_line_MHz": 100}, "O1": {"Vzz_1e21_V_per_m2": -3.86, "asymmetry": 0.47, "isotope": "17O", "quadrupole_coupling_size_MHz": 2.39, "highest_NQR_line_MHz": 0.688}, "O2": {"Vzz_1e21_V_per_m2": -5.06, "asymmetry": 0.29, "isotope": "17O", "quadrupole_coupling_size_MHz": 3.13, "highest_NQR_line_MHz": 0.925}}}, "structure": {"cell": {"a": 4.751, "b": 5.618, "c": 5.143, "beta": 93.07}, "sites": [["Mn", "2e", 0, 0.1719, 0.25], ["Re", "2f", 0.5, 0.6657, 0.25], ["O", "4g", 0.2385, 0.1338, 0.6096], ["O", "4g", 0.2934, 0.3891, 0.0647]], "relaxed_in": "r²SCAN+U (U = 1.7 eV on Mn)", "starting_structure": "a measured one from the Crystallography Open Database"}, "ground_state": {"method": "r²SCAN+U", "program": "dft", "energy_above_hull_meV_per_atom": 5, "magnetic_order": "antiferromagnetic"}, "notes_on_the_results": {"notes": ["By Löwdin's projections, Re's d orbitals hold 4.67 electrons, and dxy + dx²−y² − (dxz + dyz)/2 − dz² is −0.01, with z along the axis of Vzz. These counts move charge from anions to cations, so they compare only between sites with like neighbours, and to about 0.03 electron. A positive imbalance makes Vzz more positive, but uneven p orbitals, which aren't counted, often outweigh it.", "The gradients are those of the magnetic state, whose order, uneven filling of the orbitals or slight distortion can give a site a gradient or an asymmetry that the structure's symmetry forbids. Where it makes a site's atoms differ, the largest is given. Vzz runs from −3.86 to +3.69 at O1 and from −5.06 to +3.58 at O2. An NQR line leaves out the hyperfine field of that order, which would split it.", "Where the asymmetry is near 1, Vzz's sign and axis say little.", "The remaining notes are on the crystal's structure and ground state.", "In its magnetic order, a distortion strains the crystal by up to 1.9% and shifts atoms by up to 0.08 Å, which is averaged out in the structure that is given.", "The electrons with a U may settle in several states, and this is the lowest that a search found in this cell.", "The crystal has moments on Re, which has no U, and in our tests on such compounds the gap in r²SCAN+U was typically a third of HSE06's."]}, "run_times": {"this_property": ["r²SCAN+U single point with electric field gradients (24 atoms, 147 k-points, spin-polarised, 800 eV cutoff): 68 s on 16 vCPUs (AMD EPYC).", "r²SCAN+U single point (24 atoms, 147 k-points, spin-polarised): 36 s on 16 vCPUs (AMD EPYC).", "Together these used 28 vCPU-minutes."]}}